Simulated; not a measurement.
{"what": "The passage of one O atom through graphene with a six-atom hole (one ring) whose 6 rim atoms are replaced by O.", "series": ["Non-metal atoms through graphene with a six-atom hole (one ring) whose 6 rim atoms are replaced by O (the atom changes)", "O atoms through openings in graphene (the opening changes)"], "method": "Plane-wave PAW DFT in VASP 6.6.1, with Gaussian smearing of 0.05 eV, and a correction of the energy for the cell's dipole. Structures, and every value that names no other method, are from r²SCAN+rVV10 on a shifted 2×2 k-mesh, at its own lattice constant. Structures, paths and vibrations are on quicker settings (450 eV, coarser grids and softer datasets), and the values under energies are single points at 500 eV. At each minimum and top the next lower total moment was tried too. So was the next higher, if the free guest and the empty sheet have that much, if moments were opposed, or if the gap for turning a spin was under 1.2 eV. Where a low-lying state had two or more unpaired electrons on separate atoms, one start with those opposed was tried as well. The values of HSE06+D3(BJ), rev-vdW-DF2, RPBE+D3(0) are single points at those structures, from r²SCAN+rVV10's lowest spin state and any of another total within 0.4 eV, and not their own minima or saddles. D3 is added by the library dftd3, with no three-body term. Each value under energies includes the change that r²SCAN+rVV10 gave on a shifted 4×4 k-mesh. The periodic cell is neutral, with one guest, and the sheet free-standing, with no substrate or field. Spin is collinear, with no spin–orbit coupling. Energies are static, with no zero-point or thermal terms, except where they say so.", "search": "The learned potential PET-MAD-S 1.6 proposed the structures: it dropped the atom on up to ten spots of each face (or of one, where they're alike) and put it at 16 random places in the sheet, all within 3.4 Å of the defect's middle, and relaxed 2 ways through, of which 2 had their minima relaxed in DFT. The minima and tops given here were then relaxed in r²SCAN+rVV10, with every atom free and the cell fixed, by our own optimiser. A hop's images were roughly relaxed across it, each with a spring to its proposed place, and its saddle was then converged with no spring. A saddle's order was tested only in the guest's own vibrations. The atom was also dropped into the widest channel in r²SCAN+rVV10 itself, and straight over the potential's best landing if that lay within the sheet and no other drop had reached it. The potential disfavours an unbonded atom, so DFT also followed the way straight through the widest channel. The path is the lowest over all those hops, which may be joined through copies by symmetry. Hops that looked far lower than the highest weren't climbed. No path was tried on which the atom stays behind in place of one of the sheet's, or carries one away, so a lower route may exist.", "lab_check": "This kind missed its only measured barrier: r²SCAN+rVV10 gives 4.2 eV for H through flat graphene, four times the 1.0 eV that one lab infers for it (Sun et al., arXiv:1912.09220), perhaps of another process. H's binding to graphene is within 3% of a value inferred from its lifetime on graphite, and Si's bond in graphene's vacancy within 4% of its imaged length. Six of seven observed sites or moments are right. The exception is H on h-BN, which is seen on B in a thin film, and here rests unbonded. Nothing is checked for the chalcogenides, or for a barrier at a defect.", "known_errors": "The search can miss a lower path or minimum. Two random cases that were searched again, harder and from another seed, gave the same within 1 meV, which is too few to say how often. The cell's size is still untested for atoms. The other functionals are at the main one's lattice constant, so part of their spread is strain. In graphene and h-BN, RPBE gains about 0.8 eV for each Å by which the sheet's bonds lengthen in all, which can be most of a low barrier, and rev-vdW-DF2 a third of that. ", "definitions": "A minimum counts if the guest has pulled none of the sheet's atoms from its place and lies within 4.2 Å of the defect's axis, or else only where no other was found. A landing is the lowest such one that an atom dropped from that side relaxed into, which can lie within the sheet, or any lower one on the paths at over 0.5 Å from the middle on that side, if the way from there has the same top. A barrier is the path's top over that landing, so it leaves out the energy to get away again afterwards. The binding energy is the free atom's and the empty sheet's, less that of the deepest minimum that counts, which needn't lie on the path. A height is over the sheet's middle plane, as that lies about the atom. ", "empty_sheet": {"cell": "C60O6", "lattice_constant_A": 2.456, "faces_are_alike": true, "widest_straight_channel_radius_to_the_nuclei_A": 2.82, "buckling_A": 0.0, "cell_moment_muB": 0, "about": "It was relaxed from the lowest form that an earlier search, in our DFT code, had found from starts near the plain cut. One whose atoms have hopped to other sites could be lower.", "largest_move_as_the_opening_relaxed_A": 0.04}, "free_atom_moment_muB": {"r²SCAN+rVV10": 2.0, "HSE06+D3(BJ)": 2.0, "rev-vdW-DF2": 2.0, "RPBE+D3(0)": 2.0}, "outcome": "The top lies outside the sheet, so the barrier is that of getting off the landing, and not the opening's own. The atom passes that with no covalent bond, and its highest image there lies at about -0.19 eV from the free atom, in r²SCAN+rVV10 on the quicker settings. In r²SCAN+rVV10 the cell's moment is 0 μB at the upper landing and 2 at the top, so the barrier assumes that the spin changes freely on the way. The guest is one of the sheet's own elements, so it can fill an empty site, or change places with one of the sheet's atoms. Only its own passage was searched, and such an exchange may be far easier, so no rate is given.", "energies": {"barrier_from_above_eV": {"r²SCAN+rVV10": 3.21, "HSE06+D3(BJ)": 3.2, "rev-vdW-DF2": 3.37, "RPBE+D3(0)": 3.04}, "binding_energy_eV": {"r²SCAN+rVV10": 3.37, "HSE06+D3(BJ)": 3.28, "rev-vdW-DF2": 3.63, "RPBE+D3(0)": 3.23}, "top_over_the_free_atom_eV": {"r²SCAN+rVV10": -0.16, "HSE06+D3(BJ)": -0.08, "rev-vdW-DF2": -0.25, "RPBE+D3(0)": -0.2}, "deepest_minimum_over_half_a_molecule_of_O₂_eV": {"r²SCAN+rVV10": -0.57, "HSE06+D3(BJ)": -0.6, "rev-vdW-DF2": -0.56, "RPBE+D3(0)": -0.35}, "top_over_half_a_molecule_of_O₂_eV": {"r²SCAN+rVV10": 2.65, "HSE06+D3(BJ)": 2.6, "rev-vdW-DF2": 2.81, "RPBE+D3(0)": 2.69}, "deepest_minimum_over_an_adatom_on_the_perfect_sheet_eV": {"r²SCAN+rVV10": -1.58, "HSE06+D3(BJ)": -1.68, "rev-vdW-DF2": -1.45, "RPBE+D3(0)": -1.41}, "top_over_an_adatom_on_the_perfect_sheet_eV": {"r²SCAN+rVV10": 1.64, "HSE06+D3(BJ)": 1.52, "rev-vdW-DF2": 1.92, "RPBE+D3(0)": 1.62}}, "agreement": {"barrier_from_above": "The 4 functionals span 0.33 eV (10% of r²SCAN+rVV10's value), and agree on the sign.", "binding_energy": "The 4 functionals span 0.40 eV (12% of r²SCAN+rVV10's value), and agree on the sign.", "top_over_the_free_atom": "The 4 functionals span 0.17 eV (106% of r²SCAN+rVV10's value), and agree on the sign."}, "the_guest's_vibrations_per_cm": {"about": "Harmonic, and negative where imaginary. The sheet is held still, so the top's lowest, which is taken as the one along the path, can be real. Those under about 100, or 200 for H, are within the noise.", "at_the_landing_from_above": [406, 483, 737], "at_the_top": [-75, -45, 37]}, "what_zero_point_energy_would_add_to_the_barrier_eV": -0.09, "landing_from_above": {"height_A": 1.4, "nearest_neighbours_A": {"C": [1.45, 1.45]}, "moment_in_the_guest's_paw_sphere_muB": 0.0, "guest_bader_charge_e": -0.89, "largest_move_of_a_sheet_atom_A": 0.26, "cell_moment_muB": 0}, "top_of_the_path": {"height_A": -1.32, "nearest_neighbours_A": {"O": [2.68, 2.8]}, "moment_in_the_guest's_paw_sphere_muB": 1.52, "guest_bader_charge_e": -0.07, "largest_move_of_a_sheet_atom_A": 0.04, "cell_moment_muB": {"r²SCAN+rVV10": 2.0, "HSE06+D3(BJ)": 2.0, "rev-vdW-DF2": 1.98, "RPBE+D3(0)": 1.98}, "energy_of_deforming_the_sheet_alone_eV": 0.0}, "held_in_the_widest_channel": {"about": "In r²SCAN+rVV10 on the quicker settings, with the atom held at the height at which that is narrowest, and all else roughly relaxed on a spring. It needn't be a minimum or a saddle.", "over_the_free_atom_eV": -0.21}, "path": {"about": "From above to below, in r²SCAN+rVV10 on the quicker settings and the coarser mesh. Energies count from the landing from above, and the images' include the smearing's entropy. Images are only roughly relaxed, on springs, and can lie a few per cent over a saddle. Of two humps in a hop that mirror each other only one was climbed.", "steps": [{"minimum_eV": 0.0, "height_A": 1.4, "nearest_neighbours_A": {"C": [1.45, 1.45]}}, {"hop": "climbed", "top_eV": 3.13, "images_height_A": [1.4, 1.65, 2.55, 2.42, 2.33, 2.3, 2.04, 1.75, 1.54, 1.18, 0.59, 0.0, -0.59, -1.18, -1.32, -1.75, -1.97, -2.3, -2.31, -2.42, -2.55, -1.65, -1.4], "images_eV": [0.0, 0.76, 2.87, 2.87, 2.97, 3.13, 3.12, 3.13, 3.14, 3.13, 3.09, 3.08, 3.09, 3.13, 3.13, 3.13, 3.12, 3.13, 2.97, 2.87, 2.87, 0.76, 0.0], "images_cell_moment_muB": [0.0, 0.0, 2.0, 2.0, 2.0, 2.0, 2.0, 2.0, 2.0, 2.0, 2.0, 2.0, 2.0, 2.0, 2.0, 2.0, 2.0, 2.0, 2.0, 2.0, 2.0, 0.0, 0.0], "its_dips_relaxed": [{"minimum_eV": 3.08, "height_A": -0.0, "nearest_neighbours_A": {"O": [2.83, 2.83, 2.83, 2.83, 2.83, 2.83]}}]}, {"minimum_eV": 0.0, "height_A": -1.4, "nearest_neighbours_A": {"C": [1.45, 1.45]}}], "crosses_this_far_from_the_axis_A": 0.0, "higher_paths_tops_eV": [4.39]}, "structures": {"about": "Cartesian positions in Å, from r²SCAN+rVV10, of the guest and then of 24 of the sheet's atoms about its way.", "cell": [[14.737, 0.0, 0.0], [-7.368, 12.762, 0.0], [0.0, 0.0, 14.0]], "empty": ["C -1.21 3.51 0.00", "O 0.00 2.82 0.00", "C 2.43 -2.81 0.00", "C 3.66 -3.53 0.00", "O 2.45 -1.41 0.00", "O 2.45 1.41 0.00", "C 3.65 0.70 0.00", "C 1.21 3.51 0.00", "C 2.43 2.81 0.00", "C 3.65 -0.70 0.00", "C -3.66 -3.53 0.00", "C -4.89 -1.40 0.00", "C -4.89 1.40 0.00", "C -3.65 0.70 0.00", "C -1.23 -4.94 0.00", "C -2.43 -2.81 0.00", "C -1.21 -3.51 0.00", "C -3.65 -0.70 0.00", "O -2.45 -1.41 0.00", "O -2.45 1.41 0.00", "C -2.43 2.81 0.00", "C 1.23 -4.94 0.00", "O 0.00 -2.82 0.00", "C 1.21 -3.51 0.00"], "landing_from_above": ["O -1.75 -3.04 1.49", "C -1.21 3.51 -0.02", "O 0.00 2.83 -0.02", "C 2.45 -2.81 -0.02", "C 3.67 -3.54 -0.01", "O 2.45 -1.42 -0.03", "O 2.44 1.42 -0.03", "C 3.64 0.70 -0.02", "C 1.21 3.51 -0.02", "C 2.44 2.81 -0.02", "C 3.64 -0.70 -0.02", "C -3.70 -3.53 0.08", "C -4.90 -1.39 0.01", "C -4.90 1.41 -0.01", "C -3.66 0.71 -0.01", "C -1.21 -4.97 0.07", "C -2.45 -2.76 0.25", "C -1.16 -3.50 0.25", "C -3.66 -0.69 -0.01", "O -2.47 -1.39 -0.10", "O -2.45 1.41 -0.03", "C -2.43 2.80 -0.02", "C 1.24 -4.94 0.01", "O 0.03 -2.84 -0.10", "C 1.23 -3.52 -0.01"], "top_of_the_path": ["O -0.15 -0.51 -1.32", "C -1.21 3.51 0.00", "O 0.00 2.82 0.00", "C 2.43 -2.81 0.01", "C 3.66 -3.53 0.00", "O 2.45 -1.41 0.01", "O 2.45 1.41 0.00", "C 3.64 0.70 0.00", "C 1.21 3.51 0.00", "C 2.43 2.80 0.00", "C 3.65 -0.70 0.00", "C -3.66 -3.53 0.00", "C -4.89 -1.40 0.00", "C -4.89 1.40 0.00", "C -3.65 0.70 0.00", "C -1.23 -4.94 0.01", "C -2.43 -2.81 0.01", "C -1.21 -3.51 0.01", "C -3.65 -0.70 0.00", "O -2.44 -1.41 0.02", "O -2.45 1.41 0.00", "C -2.43 2.80 0.00", "C 1.23 -4.94 0.01", "O 0.00 -2.83 0.04", "C 1.21 -3.51 0.01"]}, "run_times": ["r²SCAN+rVV10 relaxations of the perfect sheet's unit in VASP, at eight lattice constants (2 atoms): 292 s on 8 vCPUs (AMD EPYC).", "r²SCAN+rVV10 relaxation in VASP, with any trials of other spin states, 9 runs (66 to 67 atoms): 544 to 16,786 s each on 16 vCPUs (AMD EPYC, Intel Xeon).", "a search for resting places and paths, by the learned potential PET-MAD-S 1.6 (67 atoms): 703 s on 8 vCPUs (AMD EPYC).", "r²SCAN+rVV10 relaxation of one image across its path, in VASP, 68 runs (67 atoms): 731 to 12,040 s each on 16 vCPUs (AMD EPYC, Intel Xeon).", "r²SCAN+rVV10 search for the lowest crossing of two spin states, in VASP, 7 runs (67 atoms): 12,310 to 18,578 s each on 16 vCPUs (AMD EPYC).", "r²SCAN+rVV10 search for a saddle in VASP, with the guest's vibrations and any trials of other spin states there, 3 runs (67 atoms): 3,567 to 13,674 s each on 16 vCPUs (AMD EPYC, Intel Xeon).", "r²SCAN+rVV10 search for a saddle in VASP, which didn't settle, 3 runs (67 atoms): 5,658 to 26,188 s each on 16 vCPUs (AMD EPYC, Intel Xeon).", "single points in VASP, with any trials of other spin states, by r²SCAN+rVV10, rev-vdW-DF2, RPBE+D3(0), 3 runs (66 to 67 atoms): 2,959 to 24,817 s each on 16 vCPUs (AMD EPYC, Intel Xeon).", "single points in VASP, with any trials of other spin states, by r²SCAN+rVV10, HSE06+D3(BJ), 3 runs (66 to 67 atoms): 1,606 to 6,706 s each on 32 vCPUs (AMD EPYC).", "single points in VASP, with any trials of other spin states, by r²SCAN+rVV10 (66 atoms): 424 s on 16 vCPUs (AMD EPYC).", "the guest's vibrations by finite differences, in r²SCAN+rVV10, in VASP (67 atoms): 750 s on 16 vCPUs (AMD EPYC).", "single points in VASP, with any trials of other spin states, by r²SCAN+rVV10, rev-vdW-DF2, RPBE+D3(0), 2 runs (1 to 2 atoms): 398 to 596 s each on 8 vCPUs (AMD EPYC).", "single points in VASP, with any trials of other spin states, by r²SCAN+rVV10, HSE06+D3(BJ), 2 runs (1 to 2 atoms): 380 to 462 s each on 8 vCPUs (AMD EPYC).", "single points in VASP, with any trials of other spin states, by r²SCAN+rVV10 (1 atoms): 135 s on 8 vCPUs (AMD EPYC).", "r²SCAN+rVV10 relaxation in VASP, with any trials of other spin states (2 atoms): 500 s on 8 vCPUs (AMD EPYC)."]}